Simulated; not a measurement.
{"formula": "SrAu3Ga5", "space_group": "Cmcm", "property": "orbital make-up of the electronic states", "method": {"name": "r²SCAN, with Löwdin's projections of the states", "program": "our DFT code", "known_error": "In our tests on 61 crystals, our DFT code and VASP agreed within 0.05 eV on a centre and 1 point on a share nine times in ten, but another choice of orbitals often changes a share by 10 to 60% of itself, and typically moves a centre by 0.1 eV, or by 0.3 for an early metal's d and 0.7 for a metal's p."}, "notes": ["Our DFT code projects the states on free atoms' orbitals, made orthogonal by Löwdin's method, and our own script averages over energy, so counts and shares are approximate.", "A shell's centre is the mean energy of the middle 80% of its filled states, over all its element's atoms, and its marks are the means around their 10% and 90% points. Its count includes its share of the bonds, so a formally empty shell has one too.", "Energies are from the Fermi level, and states are counted down to −12 eV, or −17 for Ga 4s and Ga 4p. A shell may have gaps between its marks, so its centre is a mean and needn't be a level. Weight in a distant band can pull a mark far out, and the centre too.", "Densities of states are of both spins, and are converged to about 5%, except beside narrow peaks and in dips. Those at the Fermi level are averaged over about 0.1 eV, so beside a steep edge they take in its tail.", "The rest of the states lies in shells that aren't named, such as most elements' outer s, or in no orbital, as between the atoms. Most metals' empty p shells aren't projected on, so their neighbours' counts and shares take in part of that weight.", "The empty d shell of Sr is projected on for the shares, and not for the counts.", "The d shell of Sr is wide enough to take in part of the neighbours' states, so its weight at the Fermi level can be too high.", "These states are calculated without spin–orbit coupling, which would split Au 5d."], "values": {"filled_shells": {"Au 5d": {"electrons_per_atom": 9.6, "centre_eV": -5.41, "lower_mark_eV": -6.7, "upper_mark_eV": -4.0}, "Ga 4s": {"electrons_per_atom": 1.2, "centre_eV": -6.47, "lower_mark_eV": -10.2, "upper_mark_eV": -1.5}, "Ga 4p": {"electrons_per_atom": 2.3, "centre_eV": -3.97, "lower_mark_eV": -8.6, "upper_mark_eV": -0.7}}, "states_at_the_fermi_level_per_eV_per_atom": 0.26, "mean_states_per_eV_per_atom_in_ranges_from_the_fermi_level": {"−1.5 to 0 eV": 0.33, "−0.3 to 0 eV": 0.28, "0 to 0.3 eV": 0.26, "0 to 1.5 eV": 0.31}, "shares_at_the_fermi_level_percent": {"Ga 4p": 54, "Sr 4d": 13, "Ga 4s": 12, "Au 5d": 9, "the rest": 12}, "states_at_the_fermi_level_per_eV_per_atom_of_its_element": {"Sr 4d": 0.3, "Au 5d": 0.074, "Ga 4s": 0.058, "Ga 4p": 0.25}}, "structure": {"cell": {"a": 4.185, "b": 13.073, "c": 13.372}, "sites": [["Sr", "4c", 0, 0.162, 0.25], ["Au", "4c", 0, 0.8784, 0.25], ["Au", "8f", 0, 0.3805, 0.5524], ["Ga", "4a", 0, 0, 0], ["Ga", "8f", 0, 0.19, 0.5687], ["Ga", "8f", 0, 0.4493, 0.1513]], "relaxed_in": "r²SCAN", "starting_structure": "a calculated one from the Alexandria database"}, "ground_state": {"method": "r²SCAN", "program": "our DFT code", "energy_above_hull_meV_per_atom": 66, "magnetic_order": "none"}, "notes_on_the_results": {"notes": ["Within 1.5 eV of the Fermi level the density of states, per eV and atom and averaged over about 0.1 eV, is highest (0.40) at +1.20 eV. Within 1.5 eV of the Fermi level it is lowest (0.26) at +0.05 eV."]}, "run_times": {"this_property": ["Our DFT code, r²SCAN single point with density of states, 2 runs (18 atoms, 243 k-points, 1,445-point k-mesh for the density of states): 3.4 to 4.3 min each on 16 vCPUs (Intel Xeon).", "Of these, the runs added for the analysis of the shells (methods run: r²SCAN) used 55 vCPU-minutes.", "Of these, the runs added for the analysis of the Fermi level (methods run: r²SCAN) used 69 vCPU-minutes.", "A calculation may also rest on runs that weren't added for it."]}}